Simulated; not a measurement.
{"material": "amorphous Ge₄₂Ti₂₇Nb₁₉Hf₁₂ oxide", "nominal_atomic_percent": {"Ge": 13.57, "Hf": 3.88, "Nb": 6.14, "O": 67.69, "Ti": 8.72}, "how_its_cells_were_made": "The learned potential PET-MAD-S 1.6 cooled 6 melts of about 100 atoms (starting temperature 3200 to 3900 K) at 71 to 86 K/ps, with its pressure corrected to DFT's, to 45% of their starting temperature, and then to 300 K in a few ps. VASP, in r²SCAN+rVV10 without spin, then relaxed each glass's atoms and volume at 0 K. Springs kept the hot anions from pairing. So fast a quench leaves more disorder than a real glass has, and the composition may really crystallise or unmix.", "cell": "Number 5 of 6. One cell's values scatter about the glass's.", "atoms_in_the_cell": {"Ge": 14, "Hf": 4, "Nb": 6, "O": 69, "Ti": 9}, "structure": {"method": "A learned potential's quench, last relaxed in r²SCAN+rVV10 by our DFT code.", "cubic_cell_side_angstrom": 11.14, "positions_angstrom": {"Ge": [[9.75, 4.91, 7.54], [8.3, 3.55, 10.05], [4.06, 5.49, 4.44], [2.89, 9.04, 9.85], [6.2, 8.31, 6.19], [0.88, 7.09, 0.15], [5.3, 7.02, 9.9], [1.38, 4.73, 9.18], [3.74, 5.96, 1.35], [3.17, 2.93, 11.06], [7.88, 4.35, 1.92], [3.24, 8.11, 6.0], [2.54, 1.78, 6.76], [5.78, 2.02, 9.12]], "Hf": [[7.59, 0.79, 1.37], [1.68, 2.99, 3.6], [2.58, 11.13, 4.4], [0.21, 1.61, 9.39]], "Nb": [[0.98, 9.89, 7.48], [4.53, 4.54, 7.77], [9.85, 5.1, 4.38], [6.54, 7.49, 2.88], [5.37, 2.35, 3.38], [9.08, 1.8, 6.46]], "O": [[5.84, 3.14, 7.76], [3.77, 0.67, 6.11], [5.48, 8.96, 2.27], [6.56, 10.52, 0.28], [9.77, 0.8, 5.03], [2.69, 4.54, 3.89], [0.99, 9.96, 0.86], [7.61, 7.93, 7.11], [9.13, 10.58, 0.43], [9.65, 4.24, 1.67], [5.62, 5.68, 8.86], [2.24, 6.87, 1.22], [5.92, 7.38, 4.72], [10.37, 9.54, 3.14], [6.95, 5.83, 2.2], [9.19, 8.87, 9.77], [3.75, 7.62, 9.42], [1.15, 10.54, 5.79], [8.08, 10.99, 3.01], [0.59, 5.56, 10.5], [0.16, 4.1, 8.09], [5.97, 1.56, 4.88], [2.6, 10.16, 8.59], [6.21, 10.05, 5.89], [10.37, 6.53, 3.24], [9.57, 1.55, 2.02], [7.03, 2.77, 2.07], [6.61, 8.15, 9.89], [2.92, 6.66, 5.15], [3.11, 1.34, 0.53], [3.56, 4.23, 1.03], [11.09, 3.79, 4.15], [4.8, 5.18, 6.09], [1.23, 8.34, 10.06], [9.74, 6.38, 8.59], [9.9, 5.97, 6.09], [2.92, 5.32, 8.73], [9.9, 1.44, 8.02], [1.72, 3.13, 9.99], [1.83, 8.26, 7.05], [7.43, 1.2, 6.89], [8.25, 4.45, 3.8], [3.39, 9.41, 4.86], [10.41, 9.03, 7.35], [9.9, 2.86, 10.44], [3.16, 10.64, 2.45], [8.41, 4.06, 8.41], [3.53, 1.86, 3.52], [0.35, 1.14, 0.2], [4.43, 6.42, 2.9], [7.25, 2.04, 10.13], [4.5, 2.99, 9.9], [8.16, 7.92, 3.75], [7.61, 4.58, 0.09], [5.6, 0.81, 2.04], [3.12, 3.28, 7.27], [9.37, 3.62, 6.16], [7.96, 8.17, 1.34], [1.48, 1.09, 7.92], [3.77, 9.77, 0.0], [1.15, 3.1, 1.66], [0.04, 10.68, 9.32], [1.62, 1.86, 5.29], [5.07, 6.57, 0.43], [10.59, 7.88, 0.77], [5.36, 0.53, 8.37], [0.93, 0.7, 3.07], [4.69, 8.06, 7.02], [5.22, 4.12, 3.81]], "Ti": [[1.7, 0.35, 1.4], [10.65, 9.83, 10.87], [9.15, 8.0, 8.11], [10.61, 2.79, 1.12], [4.72, 10.35, 1.43], [5.72, 0.5, 6.49], [9.6, 8.03, 2.55], [7.71, 9.12, 10.98], [9.84, 0.14, 3.33]]}}, "density": {"method": "The volume that VASP's r²SCAN+rVV10 gave after the learned potential's quench.", "known_error": "It was 4% from the measured density (root mean square) in 45 oxide glasses and dense films.", "g_per_cm3": 4.59}, "thermal_conductivity": {"method": "Calculated by the harmonic theory of Allen and Feldman, in r²SCAN+rVV10 without spin, by our plane-wave PAW DFT code. That relaxed the cell's atoms again at its volume, to 0.003 eV/Å, and found its force constants by perturbation theory, at 500 eV and Γ. They were interpolated to 4×4×4 wavevectors, with the long-ranged forces of the Born charges. A mode's diffusivity sums its couplings to the others by the heat flux, and we gave that sum's delta function a Gaussian's standard deviation of 1.1 meV, which is four spacings of the lower half of the modes. The modes have Bose–Einstein statistics, and the structure is frozen at every temperature. Anharmonicity, the long free paths of sound waves, any electrons' heat and a film's interfaces are left out.", "known_error": "It usually reads low, and it failed its check on films. For about 55 bulk oxide glasses at room temperature, it gave a median 0.8 of the measured value, and 0.65 to 1.1 for eight in ten. About a quarter of those were measured as diffusivities, which we multiplied by our own heat capacities. For 19 oxide and nitride films the median was 0.8 too, but that range was 0.5 to 1.6, and it predicted the changes between one laboratory's films no better than assuming none. In–Zn and In–Ga–Zn oxides read 0.45 to 0.75, and no oxide of Hf or Zr could be checked. Other temperatures are nearly unchecked, and the cold values can be much lower still, as Si₃N₄'s was at 100 K.", "at_300_k_w_per_m_k": 0.779, "along_x_y_and_z_at_300_k_w_per_m_k": [0.787, 0.759, 0.79], "by_temperature_w_per_m_k": {"100 K": 0.428, "150 K": 0.566, "200 K": 0.66, "250 K": 0.728, "300 K": 0.779, "400 K": 0.847, "500 K": 0.887, "600 K": 0.912}}, "dielectric_response": {"method": "Perturbation theory in r²SCAN+rVV10 by our DFT code, on a shifted 2×2×2 mesh, with the ions' part from the harmonic modes at Γ. One soft mode can dominate that part in a cell.", "known_error": "These weren't themselves checked against measurements. In 356 oxide cells both constants were a median 2% above those of a method in VASP, whose static constant erred by about 25% against measured oxides. That one was 1.6 to 1.8 times too high for five of nine films with much La or Zr, and only 0.4 to 0.6 of the four highest measured constants, those of Nb₂O₅, SrTa₂O₆, LaLuO₃ and a bismuth borate.", "electronic_dielectric_constant": 3.86, "static_dielectric_constant": 13.8, "mean_born_charges_e": {"Ge": 3.87, "Hf": 5.08, "Nb": 5.55, "O": -2.19, "Ti": 4.81}}, "run_times": ["r²SCAN+rVV10 relaxation, perturbation theory with a field and Allen–Feldman sums in our DFT code (102 atoms): 630 s on 16 vCPUs (AMD EPYC)."]}